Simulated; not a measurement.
{"formula": "CoSbO4", "space_group": "Cmmm", "property": "Bader charges", "method": {"name": "r²SCAN+U (U = 2.3 eV on Co), with Bader's analysis of the density", "program": "our DFT code", "known_error": "In our tests on over 100 crystals, our DFT code's and VASP's mean charges of an element differed by 0.01 e in the median, and by about 0.3 e at most, in perchlorates, where our DFT code's match a calculation with all the electrons."}, "notes": ["Sites are numbered by element in the order of the structure's list, and are given only where an element's atoms differ by 0.05 e or more.", "A Bader charge is not an oxidation state: in a salt it's usually smaller, and in an alloy it also counts how the atoms share the space.", "Our own script averages the atoms' charges, and gives any maximum of the density on a bond between two like atoms of a non-metal or metalloid to those atoms.", "The values leave out spin–orbit coupling.", "The remaining notes are on the crystal's structure and ground state.", "In a compound of low-spin Fe, Co or Ni without moments, the gap in r²SCAN+U can be too wide as well as too narrow."], "caution": "The crystal's structure or ground state is in some doubt; see the notes after the results.", "values": {"mean_charges_e": {"Co": 1.61, "Sb": 3.11, "O": -1.18}, "charges_of_unlike_sites_e": {"O1": -1.14, "O2": -1.21}, "mean_basin_volumes_Å3": {"Co": 7.4, "Sb": 8.8, "O": 11.2}}, "structure": {"cell": {"a": 6.268, "b": 6.355, "c": 3.055}, "sites": [["Co", "2a", 0, 0, 0], ["Sb", "2c", 0.5, 0, 0.5], ["O", "4h", 0.1881, 0, 0.5], ["O", "4i", 0, 0.2995, 0]], "relaxed_in": "r²SCAN+U (U = 2.3 eV on Co)", "starting_structure": "a calculated one from the Open Quantum Materials Database"}, "ground_state": {"method": "r²SCAN+U", "program": "our DFT code", "energy_above_hull_meV_per_atom": 66, "magnetic_order": "none"}, "notes_on_the_results": {"notes": ["The remaining notes are on the crystal's structure and ground state.", "Another structure of this formula, one built by analogy with a form of RhSbO₄, in space group I4_1md, lies 36 meV per atom below the crystal."]}, "run_times": {"this_property": ["Our DFT code, r²SCAN+U single point with Bader charges (6 atoms, 600 k-points): 14 s on 4 vCPUs (AMD EPYC)."]}}